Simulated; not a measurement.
{"series": "CH3N(C)CH2C*, on the clean faces of conductors", "what_changes": "the face", "about": "These values are gathered from the members' own records, and the series may have further members that aren't given here. A pair of members is compared in the methods that have both. The methods disagree on it if two put it in opposite orders, each by more than any stated margin, and it's otherwise too close to tell if one is within that margin. Signs are counted likewise. A percentage is null where the mean size is within the margin. Agreement between methods doesn't show that they're right.", "quantities": [{"quantity": "the energy of 4 CH4(g) + NH3(g) → CH3N(C)CH2C* + 7 H2(g), in eV", "methods_and_checks": ["Plane-wave PAW DFT. rev-vdW-DF2 made the structures and vibrations, from starts that learned potentials proposed, and r²SCAN+rVV10, optB88-vdW and RPBE are single points on those structures. optB88-vdW is close kin to rev-vdW-DF2, so their agreement shows little, and RPBE has no dispersion, so it binds large fragments too weakly. A star marks what is adsorbed. Each fragment is alone in its cell on a clean face, where a film that grows is crowded and rough. Energies are electronic, with no zero-point energy unless they say so. Against 9 binding energies of H, O and small molecules on Ru, Rh and Ir, derived from measurements, the mean absolute error was 0.33 eV (29% of the mean size) in rev-vdW-DF2, 0.49 (43%) in r²SCAN+rVV10, 0.33 (29%) in optB88-vdW and 0.29 (25%) in RPBE. In rev-vdW-DF2, all of them were too strong. RPBE's error is mostly that of NH₃ and two alkanes, which it binds too weakly or not at all. In rev-vdW-DF2, 7 differences between them of over 0.2 eV (0.61 on average) were 25% off, and 100% had the right sign. So rev-vdW-DF2 missed our pass mark (0.2 eV and 25%, with differences under 50% off and 85% right in sign). Trends between faces are barely tested. No measured case had a halogen, a precursor or a large ligand, or was on Mo or a compound."], "members": [{"member": "CoAl(110)", "note": "It has a moment, but r²SCAN+rVV10 would make the whole slab a magnet. So that method ran without spin, and its energy includes rev-vdW-DF2's change with spin, of -0.01 eV.", "rev-vdW-DF2": 3.82, "r²SCAN+rVV10": 4.23, "optB88-vdW": 3.94, "RPBE": 5.36}, {"member": "Ni(111)", "rev-vdW-DF2": 4.2, "r²SCAN+rVV10": 5.0, "optB88-vdW": 4.26, "RPBE": 5.96}], "agreement": {"margin": 0.05, "all methods but RPBE": {"on_each_member's_sign": {"agree": 2, "disagree": 0}, "on_each_pair's_order": {"agree": 1, "disagree": 0}}, "all methods": {"on_each_member's_sign": {"agree": 2, "disagree": 0}, "on_each_pair's_order": {"agree": 1, "disagree": 0}}, "r²SCAN+rVV10 against rev-vdW-DF2": {"on_each_member's_sign": {"agree": 2, "disagree": 0}, "on_each_pair's_order": {"agree": 1, "disagree": 0}, "mean_difference": 0.605, "mean_absolute_difference_as_percent_of_the_mean_size": 15.1, "mean_absolute_difference_in_changes_between_members_as_percent_of_their_mean_size": 102.6}, "optB88-vdW against rev-vdW-DF2": {"on_each_member's_sign": {"agree": 2, "disagree": 0}, "on_each_pair's_order": {"agree": 1, "disagree": 0}, "mean_difference": 0.09, "mean_absolute_difference_as_percent_of_the_mean_size": 2.2, "mean_absolute_difference_in_changes_between_members_as_percent_of_their_mean_size": 15.8}, "RPBE against rev-vdW-DF2": {"on_each_member's_sign": {"agree": 2, "disagree": 0}, "on_each_pair's_order": {"agree": 1, "disagree": 0}, "mean_difference": 1.65, "mean_absolute_difference_as_percent_of_the_mean_size": 41.1, "mean_absolute_difference_in_changes_between_members_as_percent_of_their_mean_size": 57.9}}}]}